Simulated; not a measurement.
{"formula": "Ca4Pd", "space_group": "I4_1/amd", "property": "plasma frequency and Fermi velocity", "method": {"name": "r²SCAN", "program": "The DFT code and BoltzTraP2 26.3.1", "known_error": "In our tests on 28 metals, its plasma frequencies missed the measured ones by 13% in the median and were mostly too high, most of all in the magnets Fe and FeSn, at 1.7 and 2.6 times the measured."}, "notes": ["BoltzTraP2 interpolated the bands from 405 irreducible k-points. The sums over the Fermi surface are at 300 K, without spin–orbit coupling. The plasma frequency is Drude's, unscreened. All electrons are taken to have one mean free path λ, which isn't calculated. Correlations that make electrons heavier are left out."], "values": {"plasma_frequency_eV": 2.79, "rms_fermi_velocity_1e5_m_per_s": 4.2, "resistivity_times_mean_free_path_1e-16_ohm_m2": 28.1, "lowest_plasma_frequency_eV": 2.76, "highest_plasma_frequency_eV": 2.87, "resistivity_times_mean_free_path_along_best_axis_1e-16_ohm_m2": 26.1, "resistivity_times_mean_free_path_along_worst_axis_1e-16_ohm_m2": 29.2}, "structure": {"origin_choice": 2, "cell": {"a": 9.227, "c": 8.317}, "sites": [["Ca", "16h", 0, 0.0506, 0.2027], ["Pd", "4a", 0, 0.75, 0.125]], "relaxed_in": "r²SCAN", "starting_structure": "a calculated one, made by putting other elements into a structure from the Materials Project or the Crystallography Open Database and relaxing it with the learned potential PET-OMat"}, "ground_state": {"method": "r²SCAN", "program": "dft", "energy_above_hull_meV_per_atom": 21, "magnetic_order": "none"}, "notes_on_the_results": {"notes": ["The plasma frequency is 2.76 eV in the ab plane and 2.87 along c, with a root mean square of 2.79. On their own k-mesh, these sums have 0.60 states per eV and atom at the Fermi level.", "The resistivity times λ is 29.2 × 10⁻¹⁶ Ω m² in the ab plane and 26.1 along c, with a harmonic mean of 28.1."]}, "run_times": {"this_property": ["r²SCAN single point with band energies (10 atoms, 5×5×5 k-mesh, bands at 30 k-points): 22 s on 4 vCPUs (AMD EPYC).", "r²SCAN single point with band energies, 6 runs (10 atoms, 5×5×5 k-mesh): from 11 s (bands at 66 k-points) to 21 s (bands at 320 k-points) on 16 vCPUs (AMD EPYC), summing to 1.7 min.", "BoltzTraP2, band interpolation and Boltzmann transport, 4 runs (10 atoms, 8 bands): from 3 s (30 irreducible k-points) to 4 s (405 irreducible k-points) on 4 vCPUs (AMD EPYC), summing to 13 s.", "Together these used 29 vCPU-minutes."]}}